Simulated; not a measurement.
{"material": "Sb on 3C-SiC(110)", "family": "contacts to silicon carbide", "design": {"semiconductor": "3C-SiC", "face": "(110)", "contact": "Sb"}, "name": "Sb on 3C-SiC(110)", "semiconductor": "3C-SiC", "semiconductor_face": "(110)", "contact": "Sb", "contact_structure": "arsenic type", "contact_space_group": "R-3m", "spin": "none, so any magnetic order is left out", "terminating_element": null, "segregated_element": null, "method": "Periodic cells of alternating semiconductor and contact, each with two interfaces and its own orientation of the contact, which takes the strain. The learned potential PET-MAD chose each cell's endings and arrangement. Our DFT code then relaxed all but the semiconductor's middle in r²SCAN (PAW, 480 eV). A barrier joins r²SCAN's Fermi level to the bulk's HSE06 band edges through the electrostatic potential in that middle, with spin–orbit coupling in the valence edge. It and the interface energy are means of the cell's two interfaces. The interface energy is against the bulk semiconductor and the strained contact, whose strain energy is the learned potential's, at the chemical potentials given, which are in the middle of any range that is left free, and against the pure element for any added atoms. That with no reservoir has each cell at the potentials that favour it least, of those that the two crystals allow. A relaxation has settled once its forces are under 0.12 eV/Å and the next step promises under 0.03 eV, or once they are under 0.35 eV/Å and two steps have gained under 0.03 eV.", "check_against_measurements": {"summary": "This method failed its comparison with measurements on such contacts. Against 8 published barriers of cleanly laid or reacted contacts on bare 6H-SiC, it was 0.39 eV off (root mean square), and 0.18 eV too high on average. Seven more, on oxygen-covered 3C-SiC, were 0.71 eV too low. Over all 15, the difference between two contacts was 0.51 eV off, which is worse than the 0.41 eV of predicting none, and had the right sign in only 12 of 23 pairs that differ by 0.2 eV or more. Most compounds, and interface energies, are unchecked. The calculated gaps are 0.11 to 0.14 eV under the measured ones in Hara's thesis (Kyoto University). So these values are this method's, and aren't known to be a real contact's.", "properties": {}}, "notes": ["every interface is clean and at 0 K; the search lets the outer 3 to 4 Å of each crystal mix, which for a reactive metal can take up most or all of the contact, as that may be only 11 Å thick", "the search is short and can miss the lowest arrangement, and the barriers have no image lowering or band bending", "the k-mesh is shifted to leave out the zone's centre, so states at a band's very edge aren't sampled; a negative barrier means that the Fermi level lies in the band, and its size is rough", "VASP supplied the band edges' small steps from the k-mesh to the true extrema, and the spin–orbit shift"], "electron_barrier_eV": 0.73, "hole_barrier_eV": 1.49, "hse06_band_gap_eV": 2.22, "interface_energy_J_per_m2": 2.11, "interface_energy_with_no_reservoir_J_per_m2": 2.11, "values_are": "means over the cells", "cells_without_a_result": 0, "barrier_standard_error_eV": 0.19, "barrier_standard_error_is": "from the 0.27 eV by which such a contact's cells usually scatter", "chemical_potentials_against_the_elements_eV": {"Si": -0.36, "C": -0.36, "Sb": 0.0}, "cells": [{"contact_face": "(11-23)", "contact_strains_percent": [0.3, 0.2], "area_angstrom2": 67.0, "formula": "C70Sb25Si70", "electron_barrier_eV": 0.75, "hole_barrier_eV": 1.47, "interface_energy_J_per_m2": 2.13, "rough_electron_barriers_at_the_semiconductors_upper_and_lower_faces_from_the_field_in_its_middle_eV": [0.69, 0.81], "k_mesh": [4, 4, 1], "largest_force_eV_per_angstrom": 0.027, "relaxation_settled": true, "thickest_mixed_layer_angstrom": 0.0, "contact_atoms": 25, "contact_atoms_over_3.6_angstrom_from_the_semiconductors": 15, "structure_from_the_learned_potential": {"lattice_angstrom": [[-6.157, 4.354, 0.0], [-3.079, -8.707, 0.0], [2.56, -0.231, 34.547]], "species": ["Sb", "Sb", "Sb", "Sb", "Sb", "Sb", "Si", "Si", "C", "C", "C", "C", "Si", "Si", "C", "Si", "Si", "C", "C", "C", "Si", "C", "Si", "Si", "C", "Si", "Si", "C", "Si", "C", "Si", "C", "Si", "C", "Si", "C", "Si", "C", "Si", "C", "Si", "C", "Si", "C", "Si", "C", "Si", "C", "Si", "C", "Si", "C", "Si", "C", "Si", "C", "Si", "C", "Si", "C", "Si", "C", "Si", "C", "Si", "C", "Si", "C", "Si", "C", "Si", "C", "Si", "C", "Si", "C", "Si", "C", "Si", "C", "Si", "C", "Si", "C", "Si", "C", "Si", "C", "Si", "C", "Si", "C", "Si", "C", "Si", "C", "Si", "C", "Si", "C", "Si", "C", "Si", "C", "Si", "C", "Si", "Si", "Si", "C", "C", "Si", "C", "C", "Si", "C", "C", "C", "Si", "C", "Si", "C", "Si", "Si", "Si", "C", "C", "C", "Si", "Si", "C", "Si", "Si", "C", "C", "Si", "Si", "C", "C", "Si", "Si", "C", "C", "Si", "C", "Si", "Sb", "Sb", "Sb", "Sb", "Sb", "Sb", "Sb", "Sb", "Sb", "Sb", "Sb", "Sb", "Sb", "Sb", "Sb", "Sb", "Sb", "Sb", "Sb"], "cartesian_positions_angstrom": [[-6.336, -1.032, -10.86], [-4.851, 2.906, -12.156], [-7.736, 1.419, -11.031], [-8.922, -3.936, -10.145], [-4.027, -4.19, -10.17], [-3.154, 0.58, -9.994], [-7.771, -2.196, -8.462], [-1.508, -2.093, -8.546], [-6.155, -1.232, -8.573], [-6.095, 3.278, -8.487], [-3.156, -5.461, -8.458], [-3.08, -1.071, -8.453], [-4.571, -2.214, -8.449], [-4.518, 2.259, -8.422], [-6.13, -5.39, -8.388], [-4.707, -6.494, -8.345], [-6.154, -0.02, -7.034], [-1.53, -3.268, -7.028], [-7.716, -3.256, -6.908], [-4.625, 1.071, -6.94], [-6.154, -4.326, -6.923], [-4.605, -3.252, -6.896], [-9.224, -4.364, -6.912], [-3.087, -4.345, -6.94], [-1.539, 1.046, -6.894], [-3.087, -0.014, -6.893], [-4.62, -2.168, -5.373], [-6.161, -5.438, -5.382], [-4.618, 2.17, -5.386], [-6.162, -1.076, -5.43], [-1.532, -2.194, -5.409], [-3.076, -5.431, -5.394], [-4.62, -6.522, -5.373], [-3.074, -1.106, -5.377], [-7.7, -2.164, -5.381], [-6.157, 3.249, -5.39], [-3.079, 0.0, -3.848], [-4.618, -3.265, -3.848], [-6.157, -4.354, -3.848], [-4.618, 1.088, -3.848], [0.0, 0.0, -3.848], [-1.539, -3.265, -3.848], [-3.079, -4.354, -3.848], [-1.539, 1.088, -3.848], [-6.157, 0.0, -3.848], [-7.696, -3.265, -3.848], [-4.618, -6.531, -2.309], [-3.079, -1.088, -2.309], [-4.618, -2.177, -2.309], [-6.157, -5.442, -2.309], [-7.696, -2.177, -2.309], [-6.157, 3.265, -2.309], [-1.539, -2.177, -2.309], [-3.079, -5.442, -2.309], [-4.618, 2.177, -2.309], [-6.157, -1.088, -2.309], [-3.079, -4.354, -0.77], [-1.539, 1.088, -0.77], [-3.079, 0.0, -0.77], [-4.618, -3.265, -0.77], [-6.157, 0.0, -0.77], [-7.696, -3.265, -0.77], [0.0, 0.0, -0.77], [-1.539, -3.265, -0.77], [-6.157, -4.354, -0.77], [-4.618, 1.088, -0.77], [-1.539, -2.177, 0.77], [-3.079, -5.442, 0.77], [-4.618, -6.531, 0.77], [-3.079, -1.088, 0.77], [-4.618, 2.177, 0.77], [-6.157, -1.088, 0.77], [-7.696, -2.177, 0.77], [-6.157, 3.265, 0.77], [-4.618, -2.177, 0.77], [-6.157, -5.442, 0.77], [0.0, 0.0, 2.309], [-1.539, -3.265, 2.309], [-3.079, -4.354, 2.309], [-1.539, 1.088, 2.309], [-6.157, -4.354, 2.309], [-4.618, 1.088, 2.309], [-6.157, 0.0, 2.309], [-7.696, -3.265, 2.309], [-3.079, 0.0, 2.309], [-4.618, -3.265, 2.309], [-7.696, -2.177, 3.848], [-6.157, 3.265, 3.848], [-1.539, -2.177, 3.848], [-3.079, -5.442, 3.848], [-4.618, -2.177, 3.848], [-6.157, -5.442, 3.848], [-4.618, 2.177, 3.848], [-6.157, -1.088, 3.848], [-4.618, -6.531, 3.848], [-3.079, -1.088, 3.848], [-6.157, 0.001, 5.39], [-7.695, -3.269, 5.386], [0.001, -0.002, 5.394], [-1.54, -3.263, 5.387], [-3.081, 0.002, 5.387], [-4.619, -3.267, 5.387], [-6.156, -4.358, 5.392], [-4.62, 1.092, 5.398], [-3.078, -4.353, 5.386], [-1.538, 1.086, 5.387], [-7.693, -2.182, 6.925], [-1.543, -2.174, 6.927], [-4.612, -6.534, 6.928], [-3.086, -1.086, 6.921], [-3.074, -5.445, 6.922], [-4.62, -2.182, 6.931], [-6.156, -1.088, 6.928], [-6.154, -5.451, 6.934], [-4.621, 2.18, 6.95], [-6.16, 3.266, 6.946], [-7.69, -3.288, 8.454], [-1.533, -3.258, 8.465], [-3.09, 0.014, 8.453], [-4.619, -3.275, 8.468], [-3.075, -4.356, 8.459], [-4.621, -7.623, 8.47], [-6.157, 0.001, 8.471], [-6.156, -4.369, 8.478], [-9.232, -4.352, 8.492], [-4.628, 1.106, 8.512], [-3.08, -1.086, 9.955], [-3.064, -5.505, 9.967], [-7.673, -2.209, 9.986], [-1.54, -2.137, 9.994], [-6.167, -1.109, 9.992], [-4.639, -6.53, 10.009], [-4.6, -2.196, 10.039], [-6.174, -5.447, 10.044], [-6.152, 3.3, 10.094], [-4.632, 2.168, 10.11], [-3.025, -4.372, 11.448], [-1.585, -3.21, 11.482], [-4.52, -3.31, 11.505], [-3.06, -0.059, 11.504], [-6.277, -0.024, 11.533], [-4.681, -7.589, 11.556], [-7.631, -3.253, 11.57], [-6.043, -4.304, 11.58], [-4.66, 0.92, 11.603], [-3.075, -8.585, 11.622], [-7.622, -1.64, 13.15], [-2.615, -2.07, 13.233], [-5.128, -6.148, 13.328], [-4.647, 1.399, 13.778], [-6.318, 3.659, 14.071], [-3.262, -0.498, 16.442], [-5.559, -3.868, 16.139], [-6.066, -1.102, 16.93], [-4.911, 3.653, 17.025], [-1.832, -2.777, 17.703], [-3.108, -7.003, 18.086], [-4.218, -3.911, 18.819], [-2.556, 0.538, 19.012], [-5.518, -1.448, 19.761], [-3.982, 2.944, 19.763], [-7.999, -2.725, 20.681], [-6.572, 1.69, 20.354], [-3.082, -4.597, 21.525], [-1.54, -0.289, 21.809]]}, "structure_relaxed_in_r2scan": {"lattice_angstrom": [[-6.157, 4.354, 0.0], [-3.079, -8.707, 0.0], [2.205, -0.748, 34.711]], "species": ["Sb", "Sb", "Sb", "Sb", "Sb", "Sb", "Si", "Si", "C", "C", "C", "C", "Si", "Si", "C", "Si", "Si", "C", "C", "C", "Si", "C", "Si", "Si", "C", "Si", "Si", "C", "Si", "C", "Si", "C", "Si", "C", "Si", "C", "Si", "C", "Si", "C", "Si", "C", "Si", "C", "Si", "C", "Si", "C", "Si", "C", "Si", "C", "Si", "C", "Si", "C", "Si", "C", "Si", "C", "Si", "C", "Si", "C", "Si", "C", "Si", "C", "Si", "C", "Si", "C", "Si", "C", "Si", "C", "Si", "C", "Si", "C", "Si", "C", "Si", "C", "Si", "C", "Si", "C", "Si", "C", "Si", "C", "Si", "C", "Si", "C", "Si", "C", "Si", "C", "Si", "C", "Si", "C", "Si", "C", "Si", "Si", "Si", "C", "C", "Si", "C", "C", "Si", "C", "C", "C", "Si", "C", "Si", "C", "Si", "Si", "Si", "C", "C", "C", "Si", "Si", "C", "Si", "Si", "C", "C", "Si", "Si", "C", "C", "Si", "Si", "C", "C", "Si", "C", "Si", "Sb", "Sb", "Sb", "Sb", "Sb", "Sb", "Sb", "Sb", "Sb", "Sb", "Sb", "Sb", "Sb", "Sb", "Sb", "Sb", "Sb", "Sb", "Sb"], "cartesian_positions_angstrom": [[-6.165, -0.822, -10.714], [-4.754, 3.19, -12.417], [-7.797, 1.457, -11.002], [-9.19, -3.789, -10.039], [-4.057, -4.22, -10.108], [-3.59, 0.352, -10.215], [-7.808, -2.197, -8.432], [-1.538, -2.05, -8.555], [-6.199, -1.259, -8.527], [-6.098, 3.294, -8.503], [-3.122, -5.387, -8.392], [-3.143, -1.046, -8.477], [-4.6, -2.227, -8.409], [-4.508, 2.231, -8.492], [-6.067, -5.468, -8.444], [-4.583, -6.526, -8.35], [-6.171, -0.008, -7.02], [-1.534, -3.225, -7.014], [-7.708, -3.284, -6.901], [-4.637, 1.091, -6.96], [-6.142, -4.368, -6.954], [-4.62, -3.261, -6.868], [-9.215, -4.384, -6.902], [-3.077, -4.307, -6.907], [-1.529, 1.034, -6.885], [-3.102, 0.007, -6.92], [-4.629, -2.16, -5.372], [-6.161, -5.447, -5.387], [-4.622, 2.167, -5.395], [-6.166, -1.068, -5.42], [-1.534, -2.177, -5.407], [-3.07, -5.434, -5.385], [-4.617, -6.527, -5.38], [-3.082, -1.091, -5.387], [-7.693, -2.175, -5.386], [-6.154, 3.248, -5.374], [-3.079, 0.0, -3.848], [-4.618, -3.265, -3.848], [-6.157, -4.354, -3.848], [-4.618, 1.088, -3.848], [0.0, 0.0, -3.848], [-1.539, -3.265, -3.848], [-3.079, -4.354, -3.848], [-1.539, 1.088, -3.848], [-6.157, 0.0, -3.848], [-7.696, -3.265, -3.848], [-4.618, -6.531, -2.309], [-3.079, -1.088, -2.309], [-4.618, -2.177, -2.309], [-6.157, -5.442, -2.309], [-7.696, -2.177, -2.309], [-6.157, 3.265, -2.309], [-1.539, -2.177, -2.309], [-3.079, -5.442, -2.309], [-4.618, 2.177, -2.309], [-6.157, -1.088, -2.309], [-3.079, -4.354, -0.77], [-1.539, 1.088, -0.77], [-3.079, 0.0, -0.77], [-4.618, -3.265, -0.77], [-6.157, 0.0, -0.77], [-7.696, -3.265, -0.77], [0.0, 0.0, -0.77], [-1.539, -3.265, -0.77], [-6.157, -4.354, -0.77], [-4.618, 1.088, -0.77], [-1.539, -2.177, 0.77], [-3.079, -5.442, 0.77], [-4.618, -6.531, 0.77], [-3.079, -1.088, 0.77], [-4.618, 2.177, 0.77], [-6.157, -1.088, 0.77], [-7.696, -2.177, 0.77], [-6.157, 3.265, 0.77], [-4.618, -2.177, 0.77], [-6.157, -5.442, 0.77], [0.0, 0.0, 2.309], [-1.539, -3.265, 2.309], [-3.079, -4.354, 2.309], [-1.539, 1.088, 2.309], [-6.157, -4.354, 2.309], [-4.618, 1.088, 2.309], [-6.157, 0.0, 2.309], [-7.696, -3.265, 2.309], [-3.079, 0.0, 2.309], [-4.618, -3.265, 2.309], [-7.696, -2.177, 3.848], [-6.157, 3.265, 3.848], [-1.539, -2.177, 3.848], [-3.079, -5.442, 3.848], [-4.618, -2.177, 3.848], [-6.157, -5.442, 3.848], [-4.618, 2.177, 3.848], [-6.157, -1.088, 3.848], [-4.618, -6.531, 3.848], [-3.079, -1.088, 3.848], [-6.153, -0.0, 5.39], [-7.691, -3.269, 5.388], [0.003, -0.002, 5.395], [-1.536, -3.264, 5.387], [-3.078, 0.001, 5.384], [-4.615, -3.268, 5.388], [-6.153, -4.359, 5.392], [-4.617, 1.093, 5.4], [-3.074, -4.354, 5.383], [-1.536, 1.086, 5.388], [-7.685, -2.182, 6.925], [-1.536, -2.176, 6.927], [-4.606, -6.535, 6.927], [-3.08, -1.086, 6.918], [-3.066, -5.445, 6.917], [-4.613, -2.183, 6.93], [-6.148, -1.088, 6.931], [-6.147, -5.451, 6.937], [-4.617, 2.182, 6.95], [-6.156, 3.267, 6.949], [-7.677, -3.29, 8.453], [-1.524, -3.26, 8.468], [-3.084, 0.019, 8.442], [-4.608, -3.279, 8.472], [-3.063, -4.364, 8.455], [-4.615, -7.624, 8.469], [-6.145, 0.001, 8.474], [-6.147, -4.371, 8.482], [-9.223, -4.35, 8.496], [-4.62, 1.114, 8.514], [-3.071, -1.079, 9.933], [-3.056, -5.526, 9.949], [-7.656, -2.224, 9.985], [-1.533, -2.13, 9.992], [-6.156, -1.111, 9.993], [-4.632, -6.541, 10.01], [-4.582, -2.188, 10.02], [-6.148, -5.43, 10.061], [-6.143, 3.307, 10.102], [-4.62, 2.178, 10.114], [-2.984, -4.428, 11.427], [-1.596, -3.204, 11.477], [-4.46, -3.291, 11.539], [-3.068, -0.058, 11.483], [-6.281, -0.02, 11.537], [-4.678, -7.591, 11.577], [-7.616, -3.246, 11.594], [-6.02, -4.306, 11.616], [-4.66, 0.923, 11.604], [-3.063, -8.585, 11.643], [-7.646, -1.647, 13.15], [-2.887, -2.176, 13.103], [-5.111, -6.193, 13.336], [-4.614, 1.356, 13.777], [-6.37, 3.513, 14.071], [-3.118, -0.635, 16.398], [-5.456, -3.728, 16.112], [-5.939, -1.005, 16.94], [-4.913, 3.926, 16.779], [-1.815, -2.81, 17.823], [-2.967, -6.678, 17.838], [-4.306, -3.798, 18.915], [-2.442, 0.941, 18.647], [-5.568, -1.352, 19.804], [-4.028, 3.112, 19.762], [-8.102, -2.628, 20.503], [-6.619, 1.866, 20.394], [-3.325, -4.716, 21.654], [-2.218, -0.348, 21.127]]}}, {"contact_face": "(11-23)", "contact_strains_percent": [3.9, -3.2], "area_angstrom2": 67.0, "formula": "C70Sb32Si70", "electron_barrier_eV": 0.72, "hole_barrier_eV": 1.51, "interface_energy_J_per_m2": 2.09, "rough_electron_barriers_at_the_semiconductors_upper_and_lower_faces_from_the_field_in_its_middle_eV": [0.56, 0.87], "k_mesh": [4, 4, 1], "largest_force_eV_per_angstrom": 0.081, "relaxation_settled": true, "thickest_mixed_layer_angstrom": 0.0, "contact_atoms": 32, "contact_atoms_over_3.6_angstrom_from_the_semiconductors": 23, "structure_from_the_learned_potential": {"lattice_angstrom": [[-6.157, -4.354, 0.0], [3.079, -8.707, 0.0], [-1.763, -3.995, 38.29]], "species": ["Sb", "Sb", "Sb", "Sb", "Sb", "Sb", "Sb", "Sb", "Sb", "Sb", "Si", "C", "Si", "C", "C", "Si", "C", "Si", "Si", "C", "Si", "C", "C", "Si", "C", "Si", "Si", "C", "C", "Si", "Si", "C", "Si", "C", "Si", "C", "Si", "C", "Si", "C", "Si", "C", "Si", "C", "Si", "C", "Si", "C", "Si", "C", "Si", "C", "Si", "C", "Si", "C", "Si", "C", "Si", "C", "Si", "C", "Si", "C", "Si", "C", "Si", "C", "Si", "C", "Si", "C", "Si", "C", "Si", "C", "Si", "C", "Si", "C", "Si", "C", "Si", "C", "Si", "C", "Si", "C", "Si", "C", "Si", "C", "Si", "C", "Si", "C", "Si", "C", "Si", "C", "Si", "C", "Si", "C", "Si", "C", "Si", "C", "Si", "C", "Si", "Si", "Si", "Si", "Si", "C", "C", "C", "C", "C", "Si", "C", "Si", "C", "C", "C", "Si", "C", "Si", "Si", "C", "C", "Si", "Si", "Si", "C", "C", "Si", "Si", "C", "Si", "C", "Si", "C", "Si", "C", "C", "Si", "Si", "C", "Sb", "Sb", "Sb", "Sb", "Sb", "Sb", "Sb", "Sb", "Sb", "Sb", "Sb", "Sb", "Sb", "Sb", "Sb", "Sb", "Sb", "Sb", "Sb", "Sb", "Sb", "Sb"], "cartesian_positions_angstrom": [[-2.645, -8.619, -14.038], [-4.525, -4.059, -14.196], [2.168, -7.329, -13.239], [0.439, -2.751, -13.11], [1.119, -9.927, -12.517], [-0.372, -5.316, -11.965], [-2.596, -4.051, -10.295], [-0.721, -8.298, -10.227], [-3.739, -8.586, -10.158], [-3.103, -12.51, -10.071], [-1.614, -2.179, -8.565], [0.01, -1.161, -8.554], [-4.52, -6.533, -8.512], [-0.108, -9.801, -8.532], [-2.982, -5.441, -8.519], [-1.659, -10.863, -8.448], [0.081, -5.472, -8.418], [-1.414, -6.481, -8.415], [1.552, -6.532, -8.38], [-3.143, -9.758, -8.349], [0.027, -4.335, -6.987], [-1.54, -3.238, -6.976], [-4.637, -3.299, -6.946], [-3.058, -4.345, -6.963], [-4.606, -7.565, -6.927], [-0.003, -0.063, -6.941], [-0.032, -8.733, -6.943], [-1.537, -7.615, -6.899], [1.538, -7.699, -6.912], [-3.087, -8.663, -6.879], [-1.527, -6.51, -5.38], [-3.084, -9.803, -5.379], [-1.543, -2.184, -5.398], [-3.073, -5.425, -5.402], [1.531, -6.539, -5.391], [-0.01, -9.814, -5.397], [-4.612, -6.516, -5.379], [0.008, -5.42, -5.398], [-1.549, -10.896, -5.39], [-0.001, -1.104, -5.382], [0.0, -4.354, -3.848], [-1.539, -7.619, -3.848], [0.0, 0.0, -3.848], [-1.539, -3.265, -3.848], [-3.079, -8.708, -3.848], [1.539, -7.619, -3.848], [-3.079, -4.354, -3.848], [-4.618, -7.619, -3.848], [0.0, -8.708, -3.848], [-1.539, -11.973, -3.848], [-4.618, -6.531, -2.309], [0.0, -5.442, -2.309], [-1.539, -10.884, -2.309], [0.0, -1.088, -2.309], [-1.539, -6.531, -2.309], [-3.079, -9.796, -2.309], [-1.539, -2.177, -2.309], [-3.079, -5.442, -2.309], [1.539, -6.531, -2.309], [0.0, -9.796, -2.309], [-3.079, -4.354, -0.77], [-4.618, -7.619, -0.77], [0.0, -8.708, -0.77], [-1.539, -11.973, -0.77], [0.0, -4.354, -0.77], [-1.539, -7.619, -0.77], [0.0, 0.0, -0.77], [-1.539, -3.265, -0.77], [-3.079, -8.708, -0.77], [1.539, -7.619, -0.77], [-1.539, -2.177, 0.77], [-3.079, -5.442, 0.77], [1.539, -6.531, 0.77], [0.0, -9.796, 0.77], [-4.618, -6.531, 0.77], [0.0, -5.442, 0.77], [-1.539, -10.884, 0.77], [0.0, -1.088, 0.77], [-1.539, -6.531, 0.77], [-3.079, -9.796, 0.77], [0.0, 0.0, 2.309], [-1.539, -3.265, 2.309], [-3.079, -8.708, 2.309], [1.539, -7.619, 2.309], [-3.079, -4.354, 2.309], [-4.618, -7.619, 2.309], [0.0, -8.708, 2.309], [-4.618, -3.265, 2.309], [0.0, -4.354, 2.309], [-1.539, -7.619, 2.309], [-1.539, -10.884, 3.848], [0.0, -1.088, 3.848], [-1.539, -6.531, 3.848], [-3.079, -9.796, 3.848], [-1.539, -2.177, 3.848], [-3.079, -5.442, 3.848], [1.539, -6.531, 3.848], [0.0, -9.796, 3.848], [-4.618, -6.531, 3.848], [0.0, -5.442, 3.848], [0.001, -8.707, 5.389], [-4.616, -3.262, 5.393], [-0.002, -4.355, 5.386], [-1.541, -7.622, 5.389], [0.003, 0.002, 5.384], [-1.539, -3.265, 5.389], [-3.08, -8.711, 5.392], [1.539, -7.619, 5.392], [-3.078, -4.354, 5.39], [-4.618, -7.622, 5.392], [-1.534, -2.174, 6.925], [-1.546, -6.538, 6.929], [-1.534, -10.877, 6.933], [1.534, -6.533, 6.933], [-4.616, -6.535, 6.933], [0.007, -1.086, 6.921], [-0.007, -5.448, 6.925], [0.006, -9.793, 6.935], [-3.079, -5.442, 6.936], [-3.084, -9.803, 6.938], [-3.064, -13.04, 8.443], [-1.554, -7.649, 8.462], [-0.003, -4.365, 8.461], [-1.536, -3.256, 8.472], [1.543, -7.626, 8.477], [-1.53, -11.952, 8.481], [-0.002, -8.705, 8.475], [-4.619, -7.63, 8.484], [-3.075, -4.347, 8.473], [-3.089, -8.73, 8.486], [-0.011, -5.536, 9.965], [0.019, -1.05, 9.964], [-1.519, -2.118, 9.989], [-1.569, -6.578, 9.996], [-4.639, -6.521, 10.018], [-3.061, -5.452, 10.013], [-0.003, -9.763, 10.046], [-1.52, -10.89, 10.052], [1.548, -6.578, 10.047], [-3.092, -9.804, 10.074], [-0.091, -4.437, 11.438], [-1.449, -3.187, 11.483], [-6.105, -4.382, 11.541], [-4.772, -7.632, 11.55], [-2.928, -4.343, 11.552], [-4.519, -3.358, 11.563], [-1.619, -7.615, 11.589], [-3.207, -8.662, 11.618], [-0.078, -8.702, 11.629], [1.576, -7.669, 11.64], [0.003, -2.192, 13.092], [-1.589, -5.998, 13.189], [-1.024, -10.731, 13.332], [-4.003, -10.52, 13.364], [-2.261, -8.968, 16.084], [-3.926, -4.755, 15.779], [-4.711, -7.424, 16.643], [-3.267, -11.621, 16.774], [0.122, -6.112, 17.759], [-1.671, -1.576, 17.592], [-0.849, -8.68, 18.588], [-2.664, -4.203, 18.313], [-2.149, -11.788, 19.439], [-3.964, -7.2, 19.411], [-6.365, -5.656, 20.098], [-4.905, -9.805, 20.304], [-1.218, -4.404, 21.535], [0.285, -8.524, 21.746], [-2.133, -7.015, 22.428], [-0.944, -11.041, 22.496], [-3.386, -9.973, 23.735], [-5.217, -5.506, 23.294]]}, "structure_relaxed_in_r2scan": {"lattice_angstrom": [[-6.157, -4.354, 0.0], [3.079, -8.707, 0.0], [-1.78, -4.02, 38.297]], "species": ["Sb", "Sb", "Sb", "Sb", "Sb", "Sb", "Sb", "Sb", "Sb", "Sb", "Si", "C", "Si", "C", "C", "Si", "C", "Si", "Si", "C", "Si", "C", "C", "Si", "C", "Si", "Si", "C", "C", "Si", "Si", "C", "Si", "C", "Si", "C", "Si", "C", "Si", "C", "Si", "C", "Si", "C", "Si", "C", "Si", "C", "Si", "C", "Si", "C", "Si", "C", "Si", "C", "Si", "C", "Si", "C", "Si", "C", "Si", "C", "Si", "C", "Si", "C", "Si", "C", "Si", "C", "Si", "C", "Si", "C", "Si", "C", "Si", "C", "Si", "C", "Si", "C", "Si", "C", "Si", "C", "Si", "C", "Si", "C", "Si", "C", "Si", "C", "Si", "C", "Si", "C", "Si", "C", "Si", "C", "Si", "C", "Si", "C", "Si", "C", "Si", "Si", "Si", "Si", "Si", "C", "C", "C", "C", "C", "Si", "C", "Si", "C", "C", "C", "Si", "C", "Si", "Si", "C", "C", "Si", "Si", "Si", "C", "C", "Si", "Si", "C", "Si", "C", "Si", "C", "Si", "C", "C", "Si", "Si", "C", "Sb", "Sb", "Sb", "Sb", "Sb", "Sb", "Sb", "Sb", "Sb", "Sb", "Sb", "Sb", "Sb", "Sb", "Sb", "Sb", "Sb", "Sb", "Sb", "Sb", "Sb", "Sb"], "cartesian_positions_angstrom": [[-2.595, -8.604, -14.022], [-4.52, -4.0, -14.15], [2.165, -7.333, -13.22], [0.456, -2.755, -13.034], [1.113, -9.92, -12.543], [-0.392, -5.318, -11.941], [-2.587, -4.078, -10.279], [-0.748, -8.343, -10.213], [-3.728, -8.596, -10.144], [-3.074, -12.528, -10.055], [-1.62, -2.172, -8.557], [0.008, -1.153, -8.566], [-4.52, -6.538, -8.523], [-0.123, -9.801, -8.526], [-2.98, -5.441, -8.524], [-1.671, -10.867, -8.429], [0.083, -5.468, -8.422], [-1.41, -6.493, -8.422], [1.553, -6.532, -8.379], [-3.147, -9.752, -8.349], [0.032, -4.331, -6.986], [-1.54, -3.237, -6.975], [-4.639, -3.304, -6.937], [-3.056, -4.349, -6.961], [-4.606, -7.56, -6.922], [-0.007, -0.069, -6.94], [-0.036, -8.732, -6.935], [-1.535, -7.612, -6.897], [1.535, -7.699, -6.915], [-3.088, -8.656, -6.879], [-1.525, -6.51, -5.383], [-3.084, -9.802, -5.379], [-1.542, -2.184, -5.401], [-3.071, -5.426, -5.399], [1.53, -6.539, -5.394], [-0.01, -9.816, -5.392], [-4.614, -6.514, -5.381], [0.009, -5.417, -5.396], [-1.549, -10.898, -5.39], [-0.003, -1.103, -5.378], [0.0, -4.354, -3.848], [-1.539, -7.619, -3.848], [0.0, 0.0, -3.848], [-1.539, -3.265, -3.848], [-3.079, -8.708, -3.848], [1.539, -7.619, -3.848], [-3.079, -4.354, -3.848], [-4.618, -7.619, -3.848], [0.0, -8.708, -3.848], [-1.539, -11.973, -3.848], [-4.618, -6.531, -2.309], [0.0, -5.442, -2.309], [-1.539, -10.884, -2.309], [0.0, -1.088, -2.309], [-1.539, -6.531, -2.309], [-3.079, -9.796, -2.309], [-1.539, -2.177, -2.309], [-3.079, -5.442, -2.309], [1.539, -6.531, -2.309], [0.0, -9.796, -2.309], [-3.079, -4.354, -0.77], [-4.618, -7.619, -0.77], [0.0, -8.708, -0.77], [-1.539, -11.973, -0.77], [0.0, -4.354, -0.77], [-1.539, -7.619, -0.77], [0.0, 0.0, -0.77], [-1.539, -3.265, -0.77], [-3.079, -8.708, -0.77], [1.539, -7.619, -0.77], [-1.539, -2.177, 0.77], [-3.079, -5.442, 0.77], [1.539, -6.531, 0.77], [0.0, -9.796, 0.77], [-4.618, -6.531, 0.77], [0.0, -5.442, 0.77], [-1.539, -10.884, 0.77], [0.0, -1.088, 0.77], [-1.539, -6.531, 0.77], [-3.079, -9.796, 0.77], [0.0, 0.0, 2.309], [-1.539, -3.265, 2.309], [-3.079, -8.708, 2.309], [1.539, -7.619, 2.309], [-3.079, -4.354, 2.309], [-4.618, -7.619, 2.309], [0.0, -8.708, 2.309], [-4.618, -3.265, 2.309], [0.0, -4.354, 2.309], [-1.539, -7.619, 2.309], [-1.539, -10.884, 3.848], [0.0, -1.088, 3.848], [-1.539, -6.531, 3.848], [-3.079, -9.796, 3.848], [-1.539, -2.177, 3.848], [-3.079, -5.442, 3.848], [1.539, -6.531, 3.848], [0.0, -9.796, 3.848], [-4.618, -6.531, 3.848], [0.0, -5.442, 3.848], [0.001, -8.708, 5.388], [-4.616, -3.263, 5.392], [-0.001, -4.355, 5.384], [-1.541, -7.621, 5.388], [0.003, 0.0, 5.383], [-1.538, -3.266, 5.388], [-3.08, -8.711, 5.391], [1.54, -7.62, 5.39], [-3.078, -4.354, 5.388], [-4.618, -7.621, 5.391], [-1.534, -2.176, 6.924], [-1.546, -6.537, 6.926], [-1.533, -10.877, 6.932], [1.536, -6.533, 6.931], [-4.615, -6.535, 6.931], [0.008, -1.087, 6.919], [-0.005, -5.447, 6.92], [0.007, -9.794, 6.932], [-3.08, -5.44, 6.932], [-3.083, -9.804, 6.935], [-3.063, -13.037, 8.438], [-1.552, -7.648, 8.454], [-0.001, -4.367, 8.457], [-1.535, -3.257, 8.472], [1.545, -7.624, 8.474], [-1.529, -11.947, 8.481], [-0.001, -8.706, 8.473], [-4.615, -7.63, 8.48], [-3.076, -4.346, 8.472], [-3.084, -8.732, 8.484], [-0.006, -5.534, 9.952], [0.023, -1.043, 9.951], [-1.517, -2.109, 9.984], [-1.566, -6.579, 9.984], [-4.64, -6.516, 10.009], [-3.058, -5.452, 10.002], [-0.0, -9.759, 10.04], [-1.517, -10.889, 10.058], [1.55, -6.578, 10.044], [-3.09, -9.8, 10.072], [-0.087, -4.438, 11.422], [-1.443, -3.174, 11.479], [-6.103, -4.381, 11.53], [-4.777, -7.618, 11.546], [-2.92, -4.343, 11.542], [-4.511, -3.36, 11.579], [-1.611, -7.6, 11.583], [-3.204, -8.649, 11.615], [-0.075, -8.703, 11.638], [1.589, -7.657, 11.651], [-0.017, -2.213, 13.047], [-1.537, -5.996, 13.141], [-1.018, -10.743, 13.342], [-3.954, -10.535, 13.348], [-2.277, -8.986, 16.141], [-3.961, -4.731, 15.867], [-4.727, -7.398, 16.708], [-3.3, -11.636, 16.785], [0.103, -6.119, 17.769], [-1.678, -1.601, 17.599], [-0.851, -8.657, 18.606], [-2.676, -4.176, 18.367], [-2.147, -11.778, 19.449], [-3.968, -7.196, 19.474], [-6.395, -5.639, 20.078], [-4.911, -9.808, 20.313], [-1.189, -4.424, 21.595], [0.3, -8.547, 21.794], [-2.09, -7.016, 22.474], [-0.989, -11.038, 22.524], [-3.413, -9.995, 23.739], [-5.228, -5.509, 23.275]]}}], "run_times": ["structure search with the learned potential PET-MAD, 2 runs (165 to 172 atoms): 772 to 1,035 s each on 16 vCPUs (AMD EPYC).", "r²SCAN relaxation in our DFT code, 2 runs (165 to 172 atoms): 105 to 360 s each on 16 vCPUs (AMD EPYC, Intel Xeon).", "r²SCAN single point in our DFT code (165 atoms): 327 s on 16 vCPUs (AMD EPYC).", "r²SCAN single point in our DFT code (172 atoms): 141 s on 16 vCPUs (AMD EPYC)."]}